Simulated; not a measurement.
{"formula": "HgAl2Se4", "space_group": "I-4", "property": "point defect", "of": {"defect": "Al on Hg's site"}, "method": {"name": "r²SCAN supercell at one k-point, searched from several starting structures in PBEsol, corrected for its size, and set against HSE06's band edges", "program": "VASP 6.6.1, with our DFT code for the band edges and the permittivity, and pydefect 0.10.1 for the correction"}, "notes": ["Charges from +1 to −1 were calculated, in a supercell of 56 atoms whose images lie 11.6 Å apart. There, at one mean-value k-point, away from Γ, VASP relaxed eleven defect structures with PBEsol, and then, with r²SCAN, the best at each charge that the defect held. A relaxation stops, often at its first step in the second functional, once it is predicted to gain under 4 meV more in the first or 8 meV in the second, and that gain is counted. One that runs out of steps may have up to 50 meV left. The size correction (after Kumagai and Oba) uses a static permittivity of 10.0 to 11.5 by axis.", "The remaining notes are on the crystal's structure and ground state.", "The gap in r²SCAN is typically 20 to 30% too narrow, by our tests.", "With spin–orbit coupling a gap in r²SCAN is usually too narrow, so it needn't be nearer the real one than the gap without."], "caution": "Some of these results are doubtful; see the notes after them.", "structure": {"cell": {"a": 5.811, "c": 10.819}, "sites": [["Hg", "2a", 0, 0, 0], ["Al", "2b", 0, 0, 0.5], ["Al", "2c", 0, 0.5, 0.25], ["Se", "8g", 0.2279, 0.2307, 0.6377]], "relaxed_in": "r²SCAN", "starting_structure": "a measured one from the Crystallography Open Database"}, "values": {"host_band_gap_eV": 2.41, "stable_charges": [1, 0], "further_charges_may_be_stable": true, "transition_levels": [{"charges": "+1/0", "above_valence_band_eV": null, "below_conduction_band_eV": null}], "formation_energy_with_fermi_level_at_valence_band_top_eV": {"+1": -1.51, "0": null}, "formation_energy_with_fermi_level_in_mid_gap_eV": -0.31, "growth_for_these_energies": {"favours_the_defect": "most", "chemical_potentials_from_elements_at_0_K_eV": {"Al": -1.36, "Hg": 0.0}, "in_equilibrium_with": ["elemental Hg", "solid Al₂Se₃ from the Materials Project"]}, "opposite_growth": {"chemical_potentials_from_elements_at_0_K_eV": {"Al": -2.64, "Hg": -0.52}, "in_equilibrium_with": ["elemental Se", "solid HgSe from the Materials Project"], "adds_to_formation_energy_eV": 0.76}, "unpaired_electrons": {"+1": 0, "0": 1}}, "ground_state": {"method": "r²SCAN", "program": "our DFT code", "energy_above_hull_meV_per_atom": 0, "magnetic_order": "none"}, "notes_on_the_results": {"notes": ["Aligned by the mean electrostatic potential, HSE06's valence-band top lies 0.31 eV below r²SCAN's, and its conduction-band bottom 0.17 eV above r²SCAN's, whose gap is 1.93 eV with the supercell's settings. These values leave out spin–orbit coupling, which narrows the ground state's gap by 0.12 eV. Unless it is said below, a deep level stays put while those edges move, so its depth changes by that edge's shift.", "It isn't known whether the defect can turn negative.", "At a charge of +1, it has 4 Se at 2.44 Å, where Hg had 4 Se at 2.68 Å. At a charge of 0 the defect has the localised electron. 41% of its orbital is on one Hg, with 45% in all on four Se nearby. The Hg's 4 bonds to Se, of 2.72 Å, lengthen by between 0.13 and 0.21 Å.", "At a charge of −1 the extra electrons spread widely from each of the search's usual starting structures that settled in PBEsol, whose conduction band lies too low. So four distorted starting structures were relaxed again at a k-point where that band lies 0.45 eV higher. The lowest structure that kept those electrons localised was relaxed in r²SCAN at the usual k-point, and kept them there too.", "These further numbers aren't settled. The distortion that traps the electron costs 0.45 eV, so that its light would peak at 1.92 eV.", "At a charge of 0 the electron is loosely trapped. In our tests such ones came out up to 1.1 eV deeper than in HSE06, so that charge's energy and levels aren't settled.", "These numbers aren't settled, and are only for information. With the Fermi level at the valence-band top, the formation energy came out at 0.86 eV at a charge of 0. A localised carrier's energy is from an orbital of the distorted cell without it, and moves with its band edge from r²SCAN to HSE06. Counted from the valence-band top, the runs put the level (+1/0) at 2.37 eV.", "With the Fermi level at the valence-band top, the formation energy is 4.55 eV at a charge of −1. By these runs that charge is never stable, and in a larger cell the defect may not keep it.", "With the Fermi level less than 1.51 eV above the valence-band top its energy is below zero, so it would form until it had pushed the Fermi level back.", "Only the nearest neighbours are listed, so longer bonds may be left out. HSE06 often makes so wide a gap too narrow, by a few tenths of an eV or, in the widest, by over 2 eV, so levels may lie further from one edge or both than is given, and one just inside the true gap may be missed. The edges' error also passes into the formation energies of charged states, and of those with a shallow or localised carrier.", "The remaining notes are on the crystal's structure and ground state.", "Learned potentials relaxed some other structures of this formula and put them higher, and DFT didn't calculate them, so one may still be lower."], "on_the_method": {"known_error": "This sort of defect wasn't checked systematically, but donors' levels deeper than 0.1 eV were 0.4 eV from measured ones on average, and anion vacancies' 0.6 eV; formation energies were 0.5 eV off for Schottky and Frenkel pairs, nearly all in halides, and a like calculation of neutral oxygen vacancies was 0.8 eV off."}}, "run_times": {"this_property": ["Our DFT code, r²SCAN single point (7 atoms, 4×4×4 k-mesh): 8 s on 4 vCPUs (Intel Xeon).", "Our DFT code, HSE06 single point with band energies (7 atoms, 4×4×4 k-mesh, bands at 1 k-point): 36 s on 16 vCPUs (Intel Xeon).", "Our DFT code, r²SCAN single point with band energies (7 atoms, 5×5×5 k-mesh, bands at 4 k-points): 9 s on 4 vCPUs (Intel Xeon).", "Our DFT code, r²SCAN DFPT Γ-point phonons, permittivity and Born charges with their ground state (7 atoms, 75 k-points, 7×7×7 k-mesh for the density and further k-points of its own for the field's response): 49 s on 16 vCPUs (AMD EPYC).", "pydefect, finite-size charge corrections, 14 runs: 2 to 3 s each on 4 vCPUs (AMD EPYC), summing to 30 s.", "Its runs, timed or not, include those on the perfect crystal, and any on an element, but not those behind its hull of competing phases."]}}